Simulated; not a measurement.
{"formula": "Cs2SiPo3", "space_group": "C2/m", "property": "orbital make-up of the electronic states", "method": {"name": "r²SCAN+rVV10, with Löwdin's projections of the states", "program": "our DFT code", "known_error": "In our tests on 61 crystals, our DFT code and VASP agreed within 0.05 eV on a centre and 1 point on a share nine times in ten, but another choice of orbitals often changes a share by 10 to 60% of itself, and typically moves a centre by 0.1 eV, or by 0.3 for an early metal's d and 0.7 for a metal's p."}, "notes": ["Our DFT code projects the states on free atoms' orbitals, made orthogonal by Löwdin's method, and our own script averages over energy, so counts and shares are approximate.", "A shell's centre is the mean energy of the middle 80% of its filled states, over all its element's atoms, and its marks are the means around their 10% and 90% points. Its count includes its share of the bonds, so a formally empty shell has one too.", "Energies are from the valence-band top, and states are counted down to −17 eV. A shell may have gaps between its marks, so its centre is a mean and needn't be a level. Weight in a distant band can pull a mark far out, and the centre too.", "The shares of the highest filled and the lowest empty state are means over any states that are degenerate with them. Those within 0.3 eV can differ, since a flatter band nearby can outweigh that state.", "The empty d shell of Cs isn't projected on, so the other atoms' shares take in part of that weight.", "These states are calculated without spin–orbit coupling, which would split Cs 5p and Po 6p, and could mix or swap the make-up of the band edges.", "The remaining notes are on the crystal's structure and ground state.", "Nearly all the compounds of Po from which the hull is built are copies of like elements' compounds, so a missing competing phase is likelier than usual.", "The ground state's two gaps alone don't show whether spin–orbit coupling has inverted the bands.", "Without spin–orbit coupling, the gap in r²SCAN+rVV10 of a compound of Pb, Bi or Po can be far wider than the real one, as it is in PbTe and Bi₂Te₃.", "With spin–orbit coupling a gap in r²SCAN+rVV10 is usually too narrow, unless the bands are inverted, so it needn't be nearer the real one than the gap without."], "caution": "Some of these results are doubtful; see the notes after them.", "structure": {"cell": {"a": 14.619, "b": 7.872, "c": 10.9, "beta": 119.77}, "sites": [["Cs", "4i", 0.0988, 0, 0.368], ["Cs", "4i", 0.296, 0, 0.159], ["Si", "4i", 0.3871, 0, 0.8125], ["Po", "4g", 0, 0.2527, 0], ["Po", "4i", 0.1963, 0, 0.7631], ["Po", "4i", 0.4084, 0, 0.5918]], "relaxed_in": "r²SCAN+rVV10", "starting_structure": "a guess, made by putting other elements into another crystal's structure, with its cell estimated from like compounds, by learned potentials and a fit to DFT's volumes"}, "values": {"filled_shells": {"Cs 5p": {"electrons_per_atom": 6.0, "centre_eV": -8.63, "lower_mark_eV": -8.8, "upper_mark_eV": -8.5}, "Si 3p": {"electrons_per_atom": 2.5, "centre_eV": -3.91, "lower_mark_eV": -12.1, "upper_mark_eV": -2.1}, "Po 6p": {"electrons_per_atom": 4.6, "centre_eV": -1.41, "lower_mark_eV": -4.4, "upper_mark_eV": -0.3}}, "shares_within_0.3_eV_of_the_valence_band_top_percent": {"Po 6p": 96, "the rest": 4}, "shares_within_0.3_eV_of_the_conduction_band_bottom_percent": {"Po 6p": 49, "Si 3p": 12, "the rest": 40}, "shares_of_the_highest_filled_state_percent": {"Po 6p": 98, "the rest": 2}, "shares_of_the_lowest_empty_state_percent": {"Po 6p": 43, "Si 3p": 11, "the rest": 46}}, "ground_state": {"method": "r²SCAN+rVV10", "program": "our DFT code", "energy_above_hull_meV_per_atom": 54, "magnetic_order": "none"}, "notes_on_the_results": {"notes": ["The highest energy at which Cs 5p holds most of the states is −8.48 eV, and the next band begins 1.10 eV above that.", "The rest of the states lies in shells that aren't named, such as most elements' outer s, or in no orbital, as between the atoms. At the conduction-band bottom it is so large that the named shells are a poor description. Most metals' empty p shells aren't projected on, so their neighbours' counts and shares take in part of that weight."]}, "run_times": {"this_property": ["Our DFT code, r²SCAN+rVV10 single point with density of states (12 atoms, 4×4×4 k-mesh, 9×9×9 k-mesh for the density of states): 2.5 min on 16 vCPUs (Intel Xeon)."]}}